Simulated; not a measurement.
{"formula": "Ru", "space_group": "P6_3/mmc", "property": "relaxed structure and ground state", "method": {"name": "LDA", "program": "dft", "in_general": "The crystal is relaxed with density functional theory in a plane-wave PAW code, using LDA, the local density approximation, with spin. DFT starts from a learned potential's guess (PET-MAD or PET-OMat) where that lies near the starting structure, and from the starting structure too where the guess goes far. A few collinear magnetic orders are tried wherever a moment survives, and the relaxation keeps the starting symmetry unless such an order lowers it. All this is at 0 K, for perfectly ordered crystals, without zero-point energy, spin–orbit coupling, a Hubbard U or long-range dispersion forces."}, "values": {"volume_Å3_per_atom": 13.09, "density_g_per_cm3": 12.83, "formation_energy_eV_per_atom": 0.0, "band_gap_eV": 0.0, "magnetic_order": "none"}, "structure": {"cell": {"a": 2.675, "c": 4.223}, "sites": [["Ru", "2c", "1/3", "2/3", 0.25]], "relaxed_in": "LDA", "starting_structure": "a measured one from the Crystallography Open Database", "before_relaxation": {"space_group": "P6_3/mmc", "cell": {"a": 2.706, "c": 4.282}, "sites": [["Ru", "2c", "1/3", "2/3", 0.25]]}}, "measured": ["Measured at an unlisted temperature: a = 2.706 Å and c = 4.282 Å (Zapiski Vserossijskogo Mineralogicheskogo Obshchestva 127, 41, 1998; COD 9017842). The relaxed volume is 3.6% smaller."], "notes_on_the_results": {"notes": ["Relaxed Ru: space group P6_3/mmc, 2 atoms in the primitive cell, 13.09 Å³ per atom, 12.83 g/cm³", "Neighbours: Ru has 12 Ru (6 at 2.62 and 6 at 2.68 Å) [anticuboctahedron].", "Formation energy: 0.000 eV per atom, from hcp Ru (space group P6_3/mmc).", "Magnetism: no moments. No lower state came from starting with parallel spins.", "Band gap (LDA): none, so it is a metal. The density of states at the Fermi level, averaged over about 0.1 eV, is 0.76 per eV per atom."]}, "run_times": {"this_calculation": ["LDA single point, 3 runs (2 atoms): from 1 s (486 k-points, spin-polarised) to 3 s (2,560 k-points, spin-polarised, light settings) on 4 vCPUs (AMD EPYC), summing to 5 s.", "LDA relaxation, 2 runs (2 atoms): 7 s (4,332 k-points, 5 steps) and 9 s (10,000 k-points, 4 steps) on 4 vCPUs (AMD EPYC).", "LDA single point with band energies (2 atoms, 2,025 k-points, bands at 549 k-points): 3 s on 4 vCPUs (AMD EPYC).", "Together these used 96 vCPU-seconds."]}}